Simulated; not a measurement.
{"formula": "AgZnBr3", "space_group": "C2/m", "property": "electric field gradients and quadrupole couplings", "method": {"name": "r²SCAN+rVV10", "program": "dft", "known_error": "In our tests on 74 crystals, 83 quadrupole couplings of various elements lay typically 10% from the measured ones, and within 25% four times in five, though small ones can be far off."}, "notes": ["The gradients are for atoms at rest. Vzz is the tensor's principal value of largest size. A coupling is the size of eQVzz/h, for the isotope's tabulated quadrupole moment Q (Stone, IAEA, INDC(NDS)-0833, 2021). A site's number counts its element's sites in the structure's order.", "The remaining notes are on the crystal's structure and ground state.", "r²SCAN+rVV10 puts Cu's and Ag's filled d levels too high, so such a compound's gap is typically 1 to 2 eV too narrow, and can close."], "caution": "Some of these results are doubtful; see the notes after them.", "values": {"sites": {"Ag": {"Vzz_1e21_V_per_m2": 7.02, "asymmetry": 0.1}, "Zn": {"Vzz_1e21_V_per_m2": -1.22, "asymmetry": 0.97, "isotope": "67Zn", "quadrupole_coupling_size_MHz": 3.61, "highest_NQR_line_MHz": 0.959}, "Br1": {"Vzz_1e21_V_per_m2": -26.9, "asymmetry": 0.76, "Vzz_axis": "at 89° to its shortest bond (to Zn)", "isotope": "79Br", "quadrupole_coupling_size_MHz": 201, "highest_NQR_line_MHz": 110}, "Br2": {"Vzz_1e21_V_per_m2": 20.1, "asymmetry": 0.04, "Vzz_axis": "towards a neighbouring Zn", "isotope": "79Br", "quadrupole_coupling_size_MHz": 150, "highest_NQR_line_MHz": 75.0}, "Br3": {"Vzz_1e21_V_per_m2": 15.8, "asymmetry": 0.11, "Vzz_axis": "towards a neighbouring Zn", "isotope": "79Br", "quadrupole_coupling_size_MHz": 118, "highest_NQR_line_MHz": 59.2}}}, "structure": {"cell": {"a": 13.205, "b": 3.918, "c": 10.662, "beta": 93.4}, "sites": [["Ag", "4i", 0.1423, 0, 0.3967], ["Zn", "4i", 0.4225, 0, 0.2019], ["Br", "4i", 0.1393, 0, 0.9125], ["Br", "4i", 0.3589, 0, 0.4118], ["Br", "4i", 0.3964, 0, 0.7783]], "relaxed_in": "r²SCAN+rVV10", "starting_structure": "a calculated one from the Alexandria database"}, "ground_state": {"method": "r²SCAN+rVV10", "program": "dft", "energy_above_hull_meV_per_atom": 29, "magnetic_order": "none"}, "notes_on_the_results": {"notes": ["By Löwdin's projections, Br1's p orbital along the axis of Vzz holds 1.98 electrons, and the two across it 1.80 each on average; Br2's p orbital along the axis of Vzz holds 1.78 electrons, and the two across it 1.91 each on average; Br3's p orbital along the axis of Vzz holds 1.78 electrons, and the two across it 1.89 each on average. These counts move charge from anions to cations, so they compare only between sites with like neighbours, and to about 0.03 electron. In our tests an imbalance of under 0.2 electron followed the gradient poorly.", "Where the asymmetry is near 1, Vzz's sign and axis say little."]}, "run_times": {"this_property": ["r²SCAN+rVV10 single point with electric field gradients (10 atoms, 160 k-points): 12 s on 16 vCPUs (Intel Xeon).", "r²SCAN+rVV10 single point (10 atoms, 160 k-points): 18 s on 16 vCPUs (Intel Xeon).", "Together these used 8.0 vCPU-minutes."]}}